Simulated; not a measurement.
{"formula": "PdPtZn", "space_group": "Cm", "property": "plasma frequency and Fermi velocity", "method": {"name": "r²SCAN", "program": "The DFT code and BoltzTraP2 26.3.1", "known_error": "In our tests on 28 metals, its plasma frequencies missed the measured ones by 13% in the median and were mostly too high, most of all in the magnets Fe and FeSn, at 1.7 and 2.6 times the measured."}, "notes": ["BoltzTraP2 interpolated the bands from 614 irreducible k-points. The sums over the Fermi surface are at 300 K, without spin–orbit coupling. The plasma frequency is Drude's, unscreened. All electrons are taken to have one mean free path λ, which isn't calculated. Correlations that make electrons heavier are left out."], "caution": "The crystal's structure or ground state is in some doubt; see the notes after the results.", "structure": {"cell": {"a": 13.374, "b": 2.812, "c": 4.606, "beta": 90.15}, "sites": [["Pd", "2a", 0, 0, 0], ["Pd", "2a", 0.1765, 0, 0.6631], ["Pt", "2a", 0.3201, 0, 0.1564], ["Pt", "2a", 0.4993, 0, 0.4998], ["Zn", "2a", 0.6581, 0, 0.1571], ["Zn", "2a", 0.8399, 0, 0.654]], "relaxed_in": "r²SCAN", "starting_structure": "a calculated one from the Alexandria database"}, "values": {"plasma_frequency_eV": 5.74, "rms_fermi_velocity_1e5_m_per_s": 6.77, "resistivity_times_mean_free_path_1e-16_ohm_m2": 10.6, "lowest_plasma_frequency_eV": 4.64, "highest_plasma_frequency_eV": 6.97, "resistivity_times_mean_free_path_along_best_axis_1e-16_ohm_m2": 6.72, "resistivity_times_mean_free_path_along_worst_axis_1e-16_ohm_m2": 17.5}, "ground_state": {"method": "r²SCAN", "program": "dft", "energy_above_hull_meV_per_atom": 16, "magnetic_order": "none"}, "notes_on_the_results": {"notes": ["The plasma frequency is 6.97 eV along b, 5.35 at 5° from c and 4.64 at 5° from the normal to the bc plane, with a root mean square of 5.74. On their own k-mesh, these sums have 0.40 states per eV and atom at the Fermi level.", "The resistivity times λ is 6.72 × 10⁻¹⁶ Ω m² along b, 12.9 at 2° from c and 17.5 at 2° from the normal to the bc plane, with a harmonic mean of 10.6.", "The remaining notes are on the crystal's structure and ground state.", "Another structure of this formula, one from OQMD in space group Pm, lies 9 meV per atom below the crystal."]}, "run_times": {"this_property": ["r²SCAN single point with band energies (6 atoms, 480 k-points, bands at 221 k-points): 47 s on 4 vCPUs (Intel Xeon).", "r²SCAN single point with band energies, 2 runs (6 atoms, 480 k-points): 18 s (bands at 614 k-points) and 21 s (bands at 320 k-points) on 16 vCPUs.", "BoltzTraP2, band interpolation and Boltzmann transport, 2 runs (6 atoms, 6 bands): 13 s (614 irreducible k-points) and 14 s (221 irreducible k-points) on 4 vCPUs (AMD EPYC).", "Together these used 15 vCPU-minutes."]}}